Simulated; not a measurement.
{"formula": "HfTi2Rh3", "space_group": "P4/mmm", "property": "orbital make-up of the electronic states", "method": {"name": "r²SCAN, with Löwdin's projections of the states", "program": "our DFT code", "known_error": "In our tests on 61 crystals, our DFT code and VASP agreed within 0.05 eV on a centre and 1 point on a share nine times in ten, but another choice of orbitals often changes a share by 10 to 60% of itself, and typically moves a centre by 0.1 eV, or by 0.3 for an early metal's d and 0.7 for a metal's p."}, "notes": ["Our DFT code projects the states on free atoms' orbitals, made orthogonal by Löwdin's method, and our own script averages over energy, so counts and shares are approximate.", "A shell's centre is the mean energy of the middle 80% of its filled states, over all its element's atoms, and its marks are the means around their 10% and 90% points. Its count includes its share of the bonds, so a formally empty shell has one too.", "Energies are from the Fermi level, and states are counted down to −12 eV, or −17 for Hf 5d and Ti 3d. A shell may have gaps between its marks, so its centre is a mean and needn't be a level. Weight in a distant band can pull a mark far out, and the centre too.", "Densities of states are of both spins, and are converged to about 5%, except beside narrow peaks and in dips. Those at the Fermi level are averaged over about 0.1 eV, so beside a steep edge they take in its tail.", "The rest of the states lies in shells that aren't named, such as most elements' outer s, or in no orbital, as between the atoms. Most metals' empty p shells aren't projected on, so their neighbours' counts and shares take in part of that weight.", "These states are calculated without spin–orbit coupling, which would split Hf 5d."], "values": {"filled_shells": {"Hf 5d": {"electrons_per_atom": 2.9, "centre_eV": -2.61, "lower_mark_eV": -4.9, "upper_mark_eV": -0.3}, "Ti 3d": {"electrons_per_atom": 2.7, "centre_eV": -2.98, "lower_mark_eV": -5.0, "upper_mark_eV": -0.4}, "Rh 4d": {"electrons_per_atom": 8.3, "centre_eV": -3.52, "lower_mark_eV": -5.0, "upper_mark_eV": -1.9}}, "states_at_the_fermi_level_per_eV_per_atom": 0.74, "mean_states_per_eV_per_atom_in_ranges_from_the_fermi_level": {"−1.5 to 0 eV": 0.49, "−0.3 to 0 eV": 0.62, "0 to 0.3 eV": 1.17, "0 to 1.5 eV": 1.45}, "shares_at_the_fermi_level_percent": {"Ti 3d": 40, "Rh 4d": 32, "Hf 5d": 20, "the rest": 8}, "states_at_the_fermi_level_per_eV_per_atom_of_its_element": {"Hf 5d": 0.9, "Ti 3d": 0.89, "Rh 4d": 0.47}}, "structure": {"cell": {"a": 3.027, "c": 10.159}, "sites": [["Hf", "1a", 0, 0, 0], ["Ti", "2g", 0, 0, 0.3408], ["Rh", "1d", 0.5, 0.5, 0.5], ["Rh", "2h", 0.5, 0.5, 0.1936]], "relaxed_in": "r²SCAN", "starting_structure": "a calculated one from the Alexandria database"}, "ground_state": {"method": "r²SCAN", "program": "our DFT code", "energy_above_hull_meV_per_atom": 41, "magnetic_order": "none"}, "notes_on_the_results": {"notes": ["Within 1.5 eV of the Fermi level the density of states, per eV and atom and averaged over about 0.1 eV, is highest (1.78) at +1.05 eV. Within 1.5 eV of the Fermi level it is lowest (0.32) at −1.25 eV."]}, "run_times": {"this_property": ["Our DFT code, r²SCAN single point with density of states (6 atoms, 576 k-points, 3,388-point k-mesh for the density of states): 48 s on 4 vCPUs (AMD EPYC)."]}}